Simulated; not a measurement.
{"formula": "Zr6Zn23", "space_group": "Fm-3m", "property": "Bader charges", "method": {"name": "r²SCAN, with Bader's analysis of the density", "program": "our DFT code", "known_error": "In our tests on over 100 crystals, our DFT code's and VASP's mean charges of an element differed by 0.01 e in the median, and by about 0.3 e at most, in perchlorates, where our DFT code's match a calculation with all the electrons."}, "notes": ["Sites are numbered by element in the order of the structure's list, and are given only where an element's atoms differ by 0.05 e or more.", "A Bader charge is not an oxidation state: in a salt it's usually smaller, and in an alloy it also counts how the atoms share the space.", "Our own script averages the atoms' charges, and gives any maximum of the density on a bond between two like atoms of a non-metal or metalloid to those atoms.", "Electrons between the atoms, as in an electride, count as an atom's unless the density has a maximum there."], "values": {"mean_charges_e": {"Zr": 1.18, "Zn": -0.31}, "charges_of_unlike_sites_e": {"Zn1": -0.11, "Zn2": -0.35, "Zn3": -0.16, "Zn4": -0.45}, "mean_basin_volumes_Å3": {"Zr": 17.1, "Zn": 15.1}}, "structure": {"cell": {"a": 12.167}, "sites": [["Zr", "24e", 0.3089, 0, 0], ["Zn", "4a", 0, 0, 0], ["Zn", "24d", 0, 0.25, 0.25], ["Zn", "32f", 0.1211, 0.1211, 0.1211], ["Zn", "32f", 0.3316, 0.3316, 0.3316]], "relaxed_in": "r²SCAN", "starting_structure": "a calculated one from the Alexandria database"}, "ground_state": {"method": "r²SCAN", "program": "our DFT code", "energy_above_hull_meV_per_atom": 15, "magnetic_order": "none"}, "run_times": {"this_property": ["Our DFT code, r²SCAN single point with Bader charges (29 atoms, 6×6×6 k-mesh): 25 s on 16 vCPUs (Intel Xeon)."]}}